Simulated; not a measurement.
{"formula": "Mn5Co", "space_group": "Cmmm", "property": "magnetic ground state among collinear orders", "method": {"name": "r²SCAN", "program": "dft", "known_error": "On metals of V to Ni other than oxides and halides in our tests, it told rightly whether a magnet has a net moment or is an antiferromagnet in 82 of 96, made strong magnets' net moments 14% too large on average, and gave moments to 13 of 22 that have no magnetic order. Its competing phases and elements may have used any of our builds. Put on one zero, their energies agreed within 0.13 meV per atom in nine of ten, but about one magnetic run in fifty ended in another state."}, "notes": ["The moments are spins alone, and a site's is that within a sphere whose radius is about 0.4 of its atom's shortest bond.", "A label such as Mn2 counts that element's sites, in the structure's order.", "r²SCAN puts the magnetic metals Cr, Fe and Co too low in energy beside many of their compounds, so one that has been made can seem unstable, most of all where that element is among its competing phases.", "Plain r²SCAN's moments in the antiferromagnetic metals that we tested were about right where the measured ones are large, but 1 to 2 μB too high where those are about 2 μB or less. Plain r²SCAN also gives moments, small or large, to many metals that have no magnetic order.", "r²SCAN's large moments on Mn made several metals' volumes over 5% too large in our tests."], "caution": "Some of these results are doubtful; see the notes after them.", "values": {"magnetic_order": "antiferromagnetic", "kind_of_order_is_decided_in_this_method": true, "net_moment_μB_per_formula_unit": 0.0, "site_moments_μB": {"Mn2": [3.72, -3.72], "Mn1": [3.48, -3.48], "Mn3": [3.56, -3.56], "Co": [1.6, -1.6]}, "list_of_orders": [{"order": "the ground state's order (spins opposed in none of the Co–Mn3 pairs at 2.55 Å, all of the Mn1–Mn2 pairs at 2.55 Å, none of the Co–Mn1 pairs at 2.58 Å, none of the Co–Mn3 pairs at 2.58 Å, all of the Mn2–Mn3 pairs at 2.58 Å and all of the Mn2–Mn2 pairs at 2.59 Å)", "energy_meV_per_magnetic_atom": -31}, {"order": "spins opposed in none of the Co–Mn3 pairs at 2.55 Å, all of the Mn1–Mn2 pairs at 2.55 Å, none of the Co–Mn1 pairs at 2.58 Å, none of the Co–Mn3 pairs at 2.58 Å, all of the Mn2–Mn3 pairs at 2.58 Å and none of the Mn2–Mn2 pairs at 2.59 Å", "energy_meV_per_magnetic_atom": -13.5}, {"order": "spins opposed in none of the Co–Mn3 pairs at 2.55 Å, all of the Mn1–Mn2 pairs at 2.55 Å, none of the Co–Mn1 pairs at 2.58 Å, all of the Co–Mn3 pairs at 2.58 Å, all of the Mn2–Mn3 pairs at 2.58 Å and all of the Mn2–Mn2 pairs at 2.59 Å", "energy_meV_per_magnetic_atom": 0}, {"order": "spins opposed in all of the Co–Mn3 pairs at 2.55 Å, none of the Mn1–Mn2 pairs at 2.55 Å, none of the Co–Mn1 pairs at 2.58 Å, none of the Co–Mn3 pairs at 2.58 Å, all of the Mn2–Mn3 pairs at 2.58 Å and all of the Mn2–Mn2 pairs at 2.59 Å", "energy_meV_per_magnetic_atom": 36}]}, "structure": {"cell": {"a": 3.126, "b": 12.5, "c": 4.174}, "sites": [["Mn", "2a", 0, 0, 0], ["Mn", "4i", 0, 0.3367, 0], ["Mn", "4j", 0, 0.1618, 0.5], ["Co", "2c", 0.5, 0, 0.5]], "relaxed_in": "r²SCAN", "starting_structure": "a calculated one from the Alexandria database"}, "ground_state": {"method": "r²SCAN", "program": "dft", "energy_above_hull_meV_per_atom": 58}, "notes_on_the_results": {"notes": ["By their coarse meshes of k-points, the list's energies can be several meV off.", "The crystal's relaxation moved far from the starting structure.", "The crystal's relaxation began in space group Amm2 with 6 atoms in the primitive cell, and ended within 0.03 Å of the higher symmetry of space group Cmmm.", "Spins are opposed in all of the Mn1–Mn2 pairs at 2.57 Å and in none of the Co–Mn1 pairs at 2.61 Å.", "This is the lowest state found from 52 collinear starts. The list's distances and energies, per Mn or Co atom, are from rougher runs with fewer k-points, on the structure relaxed from parallel spins. With the two compared states relaxed and with the full k-points, this state lies 48 meV per Mn or Co atom below the state that parallel spins led to. Some spins of a parallel start turned over by themselves, so there is no relaxed parallel state to compare with. One of the rougher runs did end with its spins parallel, at +213 on the list's scale. The list leaves out further states, from +15.0 up."]}}